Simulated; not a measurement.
{"formula": "V6O7F5", "space_group": "P1", "property": "electric field gradients and quadrupole couplings", "method": {"name": "r²SCAN+U (U = 1 eV on V)", "program": "dft", "known_error": "In our tests on 74 crystals, none a known magnet or with a U, 83 quadrupole couplings lay typically 10% from the measured ones, but small ones can be far off, and in four salts with nearly degenerate d orbitals Fe's Mössbauer splittings were mostly 1.6 to 3 times too large."}, "notes": ["The gradients are for atoms at rest. Vzz is the tensor's principal value of largest size. A coupling is the size of eQVzz/h, for the isotope's tabulated quadrupole moment Q (Stone, IAEA, INDC(NDS)-0833, 2021). A site's number counts its element's sites in the structure's order.", "The gradients are those of the magnetic state, whose order, uneven filling of the orbitals or slight distortion can give a site a gradient or an asymmetry that the structure's symmetry forbids. Where it makes a site's atoms differ, the largest is given. An NQR line leaves out the hyperfine field of that order, which would split it.", "The remaining notes are on the crystal's structure and ground state.", "In our tests on oxides, the gap in r²SCAN with a U missed measured ones by 0.5 eV on average, and was about as often too wide as too narrow.", "r²SCAN+U can choose the wrong magnetic order, or give one to a crystal that really has none."], "caution": "Some of these results are doubtful; see the notes after them.", "values": {"sites": {"V1": {"Vzz_1e21_V_per_m2": 7.2, "asymmetry": 0.15, "Vzz_axis": "at 86° to its shortest bond (to O)", "isotope": "51V", "quadrupole_coupling_size_MHz": 9.05, "highest_NQR_line_MHz": 1.94}, "V2": {"Vzz_1e21_V_per_m2": 7.87, "asymmetry": 0.05, "Vzz_axis": "at 90° to its shortest bond (to O)", "isotope": "51V", "quadrupole_coupling_size_MHz": 9.9, "highest_NQR_line_MHz": 2.12}, "V3": {"Vzz_1e21_V_per_m2": 2.54, "asymmetry": 0.17, "Vzz_axis": "at 42° to its shortest bond (to O)", "isotope": "51V", "quadrupole_coupling_size_MHz": 3.2, "highest_NQR_line_MHz": 0.683}, "V4": {"Vzz_1e21_V_per_m2": -7.63, "asymmetry": 0.41, "Vzz_axis": "at 85° to its shortest bond (to O)", "isotope": "51V", "quadrupole_coupling_size_MHz": 9.6, "highest_NQR_line_MHz": 2.02}, "V5": {"Vzz_1e21_V_per_m2": 10.2, "asymmetry": 0.49, "Vzz_axis": "at 15° to its shortest bond (to O)", "isotope": "51V", "quadrupole_coupling_size_MHz": 12.8, "highest_NQR_line_MHz": 2.68}, "V6": {"Vzz_1e21_V_per_m2": -5.8, "asymmetry": 0.76, "Vzz_axis": "at 87° to its shortest bond (to O)", "isotope": "51V", "quadrupole_coupling_size_MHz": 7.29, "highest_NQR_line_MHz": 1.47}, "O1": {"Vzz_1e21_V_per_m2": 2.36, "asymmetry": 0.67, "isotope": "17O", "quadrupole_coupling_size_MHz": 1.46, "highest_NQR_line_MHz": 0.408}, "O2": {"Vzz_1e21_V_per_m2": -2.58, "asymmetry": 0.69, "isotope": "17O", "quadrupole_coupling_size_MHz": 1.6, "highest_NQR_line_MHz": 0.446}, "O3": {"Vzz_1e21_V_per_m2": 1.47, "asymmetry": 0.71, "isotope": "17O", "quadrupole_coupling_size_MHz": 0.909, "highest_NQR_line_MHz": 0.252}, "O4": {"Vzz_1e21_V_per_m2": -1.47, "asymmetry": 0.82, "isotope": "17O", "quadrupole_coupling_size_MHz": 0.912, "highest_NQR_line_MHz": 0.248}, "O5": {"Vzz_1e21_V_per_m2": 1.71, "asymmetry": 0.73, "isotope": "17O", "quadrupole_coupling_size_MHz": 1.06, "highest_NQR_line_MHz": 0.293}, "O6": {"Vzz_1e21_V_per_m2": 2.19, "asymmetry": 0.94, "isotope": "17O", "quadrupole_coupling_size_MHz": 1.35, "highest_NQR_line_MHz": 0.362}, "O7": {"Vzz_1e21_V_per_m2": -2.06, "asymmetry": 0.67, "isotope": "17O", "quadrupole_coupling_size_MHz": 1.27, "highest_NQR_line_MHz": 0.356}, "F1": {"Vzz_1e21_V_per_m2": -7.3, "asymmetry": 0.71}, "F2": {"Vzz_1e21_V_per_m2": -8.29, "asymmetry": 0.7}, "F3": {"Vzz_1e21_V_per_m2": -7.95, "asymmetry": 0.51}, "F4": {"Vzz_1e21_V_per_m2": -6.02, "asymmetry": 0.51}, "F5": {"Vzz_1e21_V_per_m2": -9.07, "asymmetry": 0.37}}}, "structure": {"cell": {"a": 4.614, "b": 5.535, "c": 7.618, "alpha": 86.2, "beta": 88.44, "gamma": 87.89}, "sites": [["V", "1a", 0, 0, 0], ["V", "1a", 0.0038, 0.6653, 0.3478], ["V", "1a", 0.495, 0.5061, 0.0131], ["V", "1a", 0.5327, 0.8396, 0.6882], ["V", "1a", 0.5538, 0.19, 0.3407], ["V", "1a", 0.9645, 0.3351, 0.6778], ["O", "1a", 0.3063, 0.4661, 0.243], ["O", "1a", 0.3099, 0.7999, 0.916], ["O", "1a", 0.6988, 0.8774, 0.4433], ["O", "1a", 0.7078, 0.5324, 0.7874], ["O", "1a", 0.7117, 0.2071, 0.1143], ["O", "1a", 0.8025, 0.3737, 0.444], ["O", "1a", 0.811, 0.0382, 0.7779], ["F", "1a", 0.2048, 0.6336, 0.5827], ["F", "1a", 0.2068, 0.2979, 0.9012], ["F", "1a", 0.2049, 0.9714, 0.2467], ["F", "1a", 0.3082, 0.1449, 0.5742], ["F", "1a", 0.8071, 0.7051, 0.1142]], "relaxed_in": "r²SCAN+U (U = 1 eV on V)", "starting_structure": "a calculated one from the Materials Project"}, "ground_state": {"method": "r²SCAN+U", "program": "dft", "energy_above_hull_meV_per_atom": 27, "magnetic_order": "ferromagnetic"}, "notes_on_the_results": {"notes": ["By Löwdin's projections, V2's d orbitals hold 3.22 electrons, and dxy + dx²−y² − (dxz + dyz)/2 − dz² is +0.25, with z along the axis of Vzz; V4's d orbitals hold 3.23 electrons, and dxy + dx²−y² − (dxz + dyz)/2 − dz² is −0.38, with z along the axis of Vzz; V5's d orbitals hold 3.18 electrons, and dxy + dx²−y² − (dxz + dyz)/2 − dz² is +0.52, with z along the axis of Vzz. These counts move charge from anions to cations, so they compare only between sites with like neighbours, and to about 0.03 electron. A positive imbalance makes Vzz more positive, but uneven p orbitals, which aren't counted, often outweigh it.", "Where the asymmetry is near 1, Vzz's sign and axis say little.", "The remaining notes are on the crystal's structure and ground state.", "The electrons with a U may settle in several states, and this is the lowest that a search found in this cell."]}, "run_times": {"this_property": ["r²SCAN+U single point with electric field gradients (18 atoms, 192 k-points, spin-polarised): 91 s on 16 vCPUs (AMD EPYC).", "r²SCAN+U single point (18 atoms, 192 k-points, spin-polarised): 96 s on 16 vCPUs (AMD EPYC).", "Together these used 50 vCPU-minutes."]}}